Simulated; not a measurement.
{"formula": "CrAl7", "space_group": "Fm-3m", "property": "magnetocrystalline anisotropy and orbital moments", "method": {"name": "r²SCAN with spin–orbit coupling, by second variation with a local stand-in for r²SCAN's exchange–correlation kernel in the spins' response", "program": "dft", "known_error": "We haven't tested its orbital moments against measurements."}, "notes": ["Orbital moments are means over a site's atoms, within atomic spheres, in second variation, and positive where parallel to the atom's spin.", "The finest k-mesh has 343 points, with 78 empty bands and a smearing of 0.1 eV.", "An element's sites are numbered as they come in the structure.", "The remaining notes are on the crystal's structure and ground state.", "r²SCAN puts the magnetic metals Cr, Fe and Co too low in energy beside many of their compounds, so one that has been made can seem unstable, most of all where that element is among its competing phases.", "r²SCAN can give a metal moments that are too large, or that the real one lacks, and can choose the wrong order."], "structure": {"cell": {"a": 7.925}, "sites": [["Cr", "4a", 0, 0, 0], ["Al", "4b", 0.5, 0.5, 0.5], ["Al", "24d", 0, 0.25, 0.25]], "relaxed_in": "r²SCAN", "starting_structure": "a calculated one from the Alexandria database"}, "values": {"anisotropy_constant_MJ_per_m3": null, "spin_magnetisation_T": 0.33, "orbital_moments_μB": {"spins along a": {"Cr": -0.013}}}, "ground_state": {"method": "r²SCAN", "program": "dft", "energy_above_hull_meV_per_atom": 43, "magnetic_order": "ferromagnetic"}, "notes_on_the_results": {"notes": ["Spin–orbit coupling is added to the collinear state by second variation. In r²SCAN the spin moments within atomic spheres are Cr 3.25, Al1 0.04 μB.", "The crystal and its order are cubic, so to second order in the coupling no direction is favoured. The fourth-order constant that is left isn't calculated. In a metal it is usually some hundredths of a MJ/m³, but can be much more where an atom has a large orbital moment."]}, "run_times": {"this_property": ["r²SCAN single point with force-theorem magnetic anisotropy (8 atoms, 7×7×7 k-mesh, spin-polarised): 28 s on 4 vCPUs (Intel Xeon)."]}}